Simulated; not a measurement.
{"formula": "Cs5GeP3", "space_group": "Pnma", "property": "orbital make-up of the electronic states", "method": {"name": "r²SCAN+rVV10, with Löwdin's projections of the states", "program": "our DFT code", "known_error": "In our tests on 61 crystals, our DFT code and VASP agreed within 0.05 eV on a centre and 1 point on a share nine times in ten, but another choice of orbitals often changes a share by 10 to 60% of itself, and typically moves a centre by 0.1 eV, or by 0.3 for an early metal's d and 0.7 for a metal's p."}, "notes": ["Our DFT code projects the states on free atoms' orbitals, made orthogonal by Löwdin's method, and our own script averages over energy, so counts and shares are approximate.", "A shell's centre is the mean energy of the middle 80% of its filled states, over all its element's atoms, and its marks are the means around their 10% and 90% points. Its count includes its share of the bonds, so a formally empty shell has one too.", "Energies are from the valence-band top, and states are counted down to −17 eV. A shell may have gaps between its marks, so its centre is a mean and needn't be a level. Weight in a distant band can pull a mark far out, and the centre too.", "The shares of the highest filled and the lowest empty state are means over any states that are degenerate with them. Those within 0.3 eV can differ, since a flatter band nearby can outweigh that state.", "The rest of the states lies in shells that aren't named, such as most elements' outer s, or in no orbital, as between the atoms. Most metals' empty p shells aren't projected on, so their neighbours' counts and shares take in part of that weight.", "The empty d shell of Cs isn't projected on, so the other atoms' shares take in part of that weight.", "These states are calculated without spin–orbit coupling, which would split Cs 5p."], "caution": "The crystal's structure or ground state is in some doubt; see the notes after the results.", "structure": {"cell": {"a": 14.172, "b": 5.95, "c": 15.508}, "sites": [["Cs", "4c", 0.0468, 0.25, 0.1554], ["Cs", "4c", 0.0627, 0.25, 0.4517], ["Cs", "4c", 0.1202, 0.25, 0.6876], ["Cs", "4c", 0.2762, 0.25, 0.2954], ["Cs", "4c", 0.3546, 0.25, 0.5508], ["Ge", "4c", 0.261, 0.25, 0.9348], ["P", "4c", 0.103, 0.25, 0.9139], ["P", "4c", 0.3084, 0.25, 0.0739], ["P", "4c", 0.3663, 0.25, 0.8241]], "relaxed_in": "r²SCAN+rVV10", "starting_structure": "a measured one from the Crystallography Open Database"}, "values": {"filled_shells": {"Cs 5p": {"electrons_per_atom": 5.9, "centre_eV": -9.65, "lower_mark_eV": -10.5, "upper_mark_eV": -8.9}, "Ge 4s": {"electrons_per_atom": 1.3, "centre_eV": -9.22, "lower_mark_eV": -11.6, "upper_mark_eV": -5.6}, "Ge 4p": {"electrons_per_atom": 2.6, "centre_eV": null, "lower_mark_eV": null, "upper_mark_eV": -2.1}, "P 3p": {"electrons_per_atom": 4.4, "centre_eV": -1.18, "lower_mark_eV": -3.9, "upper_mark_eV": -0.3}}, "shares_within_0.3_eV_of_the_valence_band_top_percent": {"P 3p": 89, "the rest": 10}, "shares_within_0.3_eV_of_the_conduction_band_bottom_percent": {"Ge 4p": 37, "P 3p": 26, "the rest": 36}, "shares_of_the_highest_filled_state_percent": {"P 3p": 92, "the rest": 8}, "shares_of_the_lowest_empty_state_percent": {"Ge 4p": 40, "P 3p": 21, "the rest": 39}}, "ground_state": {"method": "r²SCAN+rVV10", "program": "our DFT code", "energy_above_hull_meV_per_atom": 0, "magnetic_order": "none"}, "notes_on_the_results": {"notes": ["Part of Ge 4p lies far down, among the s bands, which pull its lower mark down to −9.6 eV, and can pull its centre too, which comes out at −4.18 eV, so neither is given as a value.", "The highest energy at which Cs 5p holds most of the states is −8.94 eV, and the next band begins 0.05 eV above that.", "The remaining notes are on the crystal's structure and ground state.", "At its size, the gap in r²SCAN+rVV10 is typically 20 to 40% too narrow, by our tests, and can be under half the real one."]}, "run_times": {"this_property": ["Our DFT code, r²SCAN+rVV10 single point with density of states (36 atoms, 45 k-points, 160-point k-mesh for the density of states): 3.5 min on 16 vCPUs (AMD EPYC)."]}}